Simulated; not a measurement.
{"formula": "V2O5", "space_group": "Cmcm", "property": "point defect", "of": {"defect": "S on O's site", "site": ["O", "8f", 0, 0.0433, 0.1197]}, "method": {"name": "r²SCAN+rVV10 supercell at one k-point, searched from several starting structures in PBEsol, corrected for its size, and set against HSE06's band edges", "program": "VASP 6.6.1, with our DFT code for the band edges and the permittivity, and pydefect 0.10.1 for the correction"}, "notes": ["Charges from +4 to −2 were calculated, in a supercell of 70 atoms whose images lie 9.7 Å apart. There, at one mean-value k-point, away from Γ, VASP relaxed 23 defect structures with PBEsol, and then, with r²SCAN+rVV10, the best at each charge that the defect held. A relaxation stops, often at its first step in the second functional, once it is predicted to gain under 4 meV more in the first or 8 meV in the second, and that gain is counted. One that runs out of steps may have up to 50 meV left. The size correction (after Kumagai and Oba) uses a static permittivity of 3.4 to 17.3 by axis. Of three sites it is on the one that is lowest at a charge of 0, by 0.33 and 0.78 eV in PBEsol. Its other charges were started only there, and on another site its levels may differ.", "An electron that might trap itself beside it wasn't sought. Only the nearest neighbours are listed, so longer bonds may be left out.", "The remaining notes are on the crystal's structure and ground state.", "In our tests on thirteen oxides of pentavalent V, the gap in r²SCAN was from 13% narrower than the measured one to 30% wider, and more often wider."], "caution": "Some of these results are doubtful; see the notes after them.", "values": {"stable_charges": null, "transition_levels": null, "formation_energy_with_fermi_level_at_valence_band_top_eV": null, "formation_energy_with_fermi_level_in_mid_gap_eV": null}, "structure": {"cell": {"a": 3.529, "b": 9.737, "c": 11.371}, "sites": [["V", "8f", 0, 0.2031, 0.1047], ["O", "4c", 0, 0.2706, 0.25], ["O", "8f", 0, 0.0433, 0.1197], ["O", "8f", 0, 0.2506, 0.5682]], "relaxed_in": "r²SCAN+rVV10", "starting_structure": "a calculated one from the Alexandria database"}, "ground_state": {"method": "r²SCAN+rVV10", "program": "our DFT code", "energy_above_hull_meV_per_atom": 58, "magnetic_order": "none"}, "notes_on_the_results": {"notes": ["The band edges are HSE06's, by our DFT code, 3.7 eV apart. Aligned by the mean electrostatic potential, HSE06's valence-band top lies 0.62 eV below r²SCAN+rVV10's, and its conduction-band bottom 0.63 eV above r²SCAN+rVV10's, whose gap is 2.46 eV with the supercell's settings. Unless it is said below, a deep level stays put while those edges move, so its depth changes by that edge's shift.", "The defect's levels aren't settled, since at a charge of +4, +3 and +1 the whole cell rearranged. Started from the same rearrangement, the perfect supercell gains nothing that matters in PBEsol, so the rearrangement is the defect's own, and reaches too far for this cell.", "The study goes on without counting those runs of the defect, so none of the numbers below is settled. That leaves no calculated state at a charge of +4 and +3, though one there may be stable. It may lie far lower, so any formation energy below may be far too high, and any charge beyond those that were calculated is a guess. As the Fermi level rises through the gap, the defect's charge goes from +2 to 0. (+2/0) lies 2.28 eV above the valence-band top and 1.42 eV below the conduction-band bottom. It takes more than one electron at once (negative U), and there the charge +1 lies 0.55 eV higher with its hole self-trapped (and its self-interaction taken out).", "At a charge of 0, it has 1 V at 2.01 Å, where O had 1 V at 1.57 Å, and lies 0.3 Å off the site. At a charge of +2, it has 1 O at 1.66 Å, where O had 1 V at 1.57 Å (of which 1 V is now 2.25 Å away), and 2 O atoms have moved 1.1 Å towards the defect's site.", "Formation energy, not settled: 6.68 eV with the Fermi level in mid-gap (2.98 eV at the valence-band top and 7.54 eV at the conduction-band bottom), with chemical potentials, counted from the elements at 0 K, of −5.13 eV for S and −0.17 eV for O, in equilibrium with solid V₃O₇ from the Materials Project and solid V₂O₃(SO₄)₂ from the Materials Project. By these energies the crystal can't form from O₂ at 1000 K and 1 bar (−1.10 eV for O), so the growth that needs the least of that gas is taken, whether or not it is the best.", "At a charge of +4, +3, +2 and +1 at least one starting structure didn't settle, or rearranged the whole cell, and is left out.", "These further numbers aren't settled. States at a charge of +4, +3 and +1 aren't counted, since the whole cell rearranged. If they are counted, then by r²SCAN+rVV10's own states, at +4, +3, +2, +1 and 0, without the trapped one, (+4/+2) lies 1.78 eV above the valence-band top, (+2/+1) lies 1.48 eV below the conduction-band bottom, (+1/0) lies 1.36 eV below the conduction-band bottom and the uncounted state at a charge of +3 misses being stable by 0.34 eV. The distortion that traps the hole costs 0.80 eV, so that its light would peak at 1.17 eV.", "The remaining notes are on the crystal's structure and ground state.", "The crystal lies 58 meV per atom above another structure of this formula, one from our own calculations in space group P4/n.", "Another structure of this formula, a measured one (COD 2020756) in space group Pmmn, lies 44 meV per atom below the crystal."], "on_the_method": {"known_error": "This sort of defect wasn't checked systematically, but donors' levels deeper than 0.1 eV were 0.4 eV from measured ones on average, and anion vacancies' 0.6 eV; formation energies were 0.5 eV off for Schottky and Frenkel pairs, nearly all in halides, and a like calculation of neutral oxygen vacancies was 0.8 eV off."}}, "run_times": {"this_property": ["Our DFT code, r²SCAN single point, 2 runs (14 atoms): 4 s (48 k-points) and 14 s (192 k-points) on 4 vCPUs (AMD EPYC).", "Our DFT code, r²SCAN single point with band energies, 4 runs (14 atoms, 48 k-points): from 6 s (bands at 10 k-points) to 15 s (bands at 77 k-points) on 4 vCPUs (AMD EPYC), summing to 40 s.", "Our DFT code, HSE06 single point with band energies (14 atoms, 54 k-points, bands at 5 k-points): 76 s on 16 vCPUs (AMD EPYC).", "Our DFT code, r²SCAN single point with band energies (14 atoms, 96 k-points, bands at 4 k-points): 9 s on 4 vCPUs (AMD EPYC).", "Our DFT code, r²SCAN DFPT Γ-point phonons, permittivity and Born charges with their ground state (14 atoms, 80 k-points, further k-points of its own for the field's response): 30 s on 16 vCPUs (Intel Xeon).", "pydefect, finite-size charge corrections, 26 runs: 2 to 11 s each on 4 vCPUs (AMD EPYC), summing to 90 s.", "Its runs, timed or not, include those on the perfect crystal, and any on an element, but not those behind its hull of competing phases."]}}